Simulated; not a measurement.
{"formula": "BaBeSiO4", "space_group": "Cm", "property": "orbital make-up of the electronic states", "method": {"name": "r²SCAN, with Löwdin's projections of the states", "program": "our DFT code", "known_error": "In our tests on 61 crystals, our DFT code and VASP agreed within 0.05 eV on a centre and 1 point on a share nine times in ten, but another choice of orbitals often changes a share by 10 to 60% of itself, and typically moves a centre by 0.1 eV, or by 0.3 for an early metal's d and 0.7 for a metal's p."}, "notes": ["Our DFT code projects the states on free atoms' orbitals, made orthogonal by Löwdin's method, and our own script averages over energy, so counts and shares are approximate.", "A shell's centre is the mean energy of the middle 80% of its filled states, over all its element's atoms, and its marks are the means around their 10% and 90% points. Its count includes its share of the bonds, so a formally empty shell has one too.", "What a shell has below the lowest energy that is counted, as in the 2s bands of N, O and F, is left out, so its count can be short.", "Energies are from the valence-band top, and states are counted down to −12 eV, or −17 for Ba 5p. A shell may have gaps between its marks, so its centre is a mean and needn't be a level. Weight in a distant band can pull a mark far out, and the centre too.", "The shares of the highest filled and the lowest empty state are means over any states that are degenerate with them. Those within 0.3 eV can differ, since a flatter band nearby can outweigh that state.", "The empty d shell of Ba is projected on for the shares, and not for the counts.", "The d shell of Ba is wide enough to take in part of the neighbours' states, so its weight in the filled states can be too high.", "These states are calculated without spin–orbit coupling, which would split Ba 5p.", "The remaining notes are on the crystal's structure and ground state.", "A real form can lie above another if it is made at high pressure or temperature. DFT can also misrank two forms, as r²SCAN puts rutile above anatase, and hcp Co above bcc.", "The gap in r²SCAN is typically 20 to 30% too narrow, by our tests."], "caution": "Some of these results are doubtful; see the notes after them.", "values": {"filled_shells": {"Ba 5p": {"electrons_per_atom": 5.9, "centre_eV": -10.53, "lower_mark_eV": -10.7, "upper_mark_eV": -9.3}, "Si 3p": {"electrons_per_atom": 1.0, "centre_eV": -4.03, "lower_mark_eV": -5.4, "upper_mark_eV": -1.9}, "O 2p": {"electrons_per_atom": 5.2, "centre_eV": -2.39, "lower_mark_eV": -5.6, "upper_mark_eV": -0.5}}, "shares_within_0.3_eV_of_the_valence_band_top_percent": {"O 2p": 97, "Ba 5d": 1, "the rest": 2}, "shares_within_0.3_eV_of_the_conduction_band_bottom_percent": {"Ba 5d": 6, "O 2p": 3, "the rest": 91}, "shares_of_the_highest_filled_state_percent": {"O 2p": 99, "the rest": 1}, "shares_of_the_lowest_empty_state_percent": {"Ba 5d": 4, "O 2p": 1, "the rest": 95}}, "structure": {"cell": {"a": 8.804, "b": 5.241, "c": 5.024, "beta": 124.39}, "sites": [["Ba", "2a", 0, 0, 0], ["Be", "2a", 0.2711, 0, 0.7694], ["Si", "2a", 0.5198, 0, 0.5183], ["O", "2a", 0.3432, 0, 0.1457], ["O", "2a", 0.452, 0, 0.7595], ["O", "4b", 0.1458, 0.2491, 0.5878]], "relaxed_in": "r²SCAN", "starting_structure": "a calculated one from the Materials Project"}, "ground_state": {"method": "r²SCAN", "program": "our DFT code", "energy_above_hull_meV_per_atom": 8, "magnetic_order": "none"}, "notes_on_the_results": {"notes": ["The highest energy at which Ba 5p holds most of the states is −10.32 eV, and the next band begins 2.80 eV above that.", "The rest of the states lies in shells that aren't named, such as most elements' outer s, or in no orbital, as between the atoms. At the conduction-band bottom it is so large that the named shells are a poor description. Most metals' empty p shells aren't projected on, so their neighbours' counts and shares take in part of that weight.", "The remaining notes are on the crystal's structure and ground state.", "The crystal lies 8 meV per atom above another structure of this formula, one from our own calculations in space group P6_3."]}, "run_times": {"this_property": ["Our DFT code, r²SCAN single point with density of states, 2 runs (7 atoms, 6×6×6 k-mesh, 2,366-point k-mesh for the density of states): 17 to 18 s each on 16 vCPUs (AMD EPYC).", "Of these, the runs added for the analysis of the shells (methods run: r²SCAN) used 4.8 vCPU-minutes.", "Of these, the runs added for the analysis of the band edges (methods run: r²SCAN) used 4.5 vCPU-minutes.", "A calculation may also rest on runs that weren't added for it."]}}